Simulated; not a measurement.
{"formula": "Sr3NiIrO6", "space_group": "R-3c", "property": "Bader charges", "method": {"name": "r²SCAN+U (U = 2.4 eV on Ni), with Bader's analysis of the density", "program": "our DFT code", "known_error": "In our tests on over 100 crystals, our DFT code's and VASP's mean charges of an element differed by 0.01 e in the median, and by about 0.3 e at most, in perchlorates, where our DFT code's match a calculation with all the electrons."}, "notes": ["A Bader charge is not an oxidation state: in a salt it's usually smaller, and in an alloy it also counts how the atoms share the space.", "Our own script averages the atoms' charges, and gives any maximum of the density on a bond between two like atoms of a non-metal or metalloid to those atoms.", "The values leave out spin–orbit coupling.", "The remaining notes are on the crystal's structure and ground state.", "The ground state's two gaps alone don't show whether spin–orbit coupling has inverted the bands.", "The magnetic orders were compared without spin–orbit coupling, which is strong on Ir, and can change which is lowest.", "r²SCAN+U can choose the wrong magnetic order, or give one to a crystal that really has none."], "caution": "The crystal's structure or ground state is in some doubt; see the notes after the results.", "structure": {"cell": {"a": 9.587, "c": 11.201}, "sites": [["Sr", "18e", 0.3641, 0, 0.25], ["Ni", "6a", 0, 0, 0.25], ["Ir", "6b", 0, 0, 0], ["O", "36f", 0.0247, 0.1734, 0.3856]], "relaxed_in": "r²SCAN+U (U = 2.4 eV on Ni)", "starting_structure": "a calculated one from the Materials Project"}, "values": {"mean_charges_e": {"Sr": 1.59, "Ni": 1.22, "Ir": 1.61, "O": -1.27}, "mean_basin_volumes_Å3": {"Sr": 15.9, "Ni": 10.9, "Ir": 11.6, "O": 13.0}}, "ground_state": {"method": "r²SCAN+U", "program": "our DFT code", "energy_above_hull_meV_per_atom": 10, "magnetic_order": "ferrimagnetic"}, "notes_on_the_results": {"notes": ["The remaining notes are on the crystal's structure and ground state.", "A distortion to a lower symmetry strains the crystal by up to 1.0% and shifts atoms by up to 0.06 Å, which is averaged out in the structure that is given.", "The crystal has moments on Ir, which has no U, and in our tests on such compounds so narrow a gap in r²SCAN+U was typically a seventh of HSE06's."]}, "run_times": {"this_property": ["Our DFT code, r²SCAN+U single point with Bader charges (44 atoms, 250 k-points, spin-polarised): 12 min on 16 vCPUs (AMD EPYC)."]}}